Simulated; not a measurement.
{"formula": "Ti2NbIn", "space_group": "P4/mmm", "property": "orbital make-up of the electronic states", "method": {"name": "r²SCAN, with Löwdin's projections of the states", "program": "our DFT code", "known_error": "In our tests on 61 crystals, our DFT code and VASP agreed within 0.05 eV on a centre and 1 point on a share nine times in ten, but another choice of orbitals often changes a share by 10 to 60% of itself, and typically moves a centre by 0.1 eV, or by 0.3 for an early metal's d and 0.7 for a metal's p."}, "notes": ["Our DFT code projects the states on free atoms' orbitals, made orthogonal by Löwdin's method, and our own script averages over energy, so counts and shares are approximate.", "A shell's centre is the mean energy of the middle 80% of its filled states, over all its element's atoms, and its marks are the means around their 10% and 90% points. Its count includes its share of the bonds, so a formally empty shell has one too.", "Energies are from the Fermi level, and states are counted down to −17 eV. A shell may have gaps between its marks, so its centre is a mean and needn't be a level. Weight in a distant band can pull a mark far out, and the centre too.", "Densities of states are of both spins, and are converged to about 5%, except beside narrow peaks and in dips. Those at the Fermi level are averaged over about 0.1 eV, so beside a steep edge they take in its tail.", "The rest of the states lies in shells that aren't named, such as most elements' outer s, or in no orbital, as between the atoms. Most metals' empty p shells aren't projected on, so their neighbours' counts and shares take in part of that weight.", "These states are calculated without spin–orbit coupling, which would split In 5p."], "caution": "The crystal's structure or ground state is in some doubt; see the notes after the results.", "structure": {"cell": {"a": 3.361, "c": 6.491}, "sites": [["Ti", "2g", 0, 0, 0.2271], ["Nb", "1c", 0.5, 0.5, 0], ["In", "1d", 0.5, 0.5, 0.5]], "relaxed_in": "r²SCAN", "starting_structure": "a calculated one from the Open Quantum Materials Database"}, "values": {"filled_shells": {"Ti 3d": {"electrons_per_atom": 2.8, "centre_eV": -1.16, "lower_mark_eV": -3.0, "upper_mark_eV": -0.2}, "Nb 4d": {"electrons_per_atom": 4.5, "centre_eV": -1.37, "lower_mark_eV": -2.8, "upper_mark_eV": -0.4}, "In 5s": {"electrons_per_atom": 1.2, "centre_eV": -5.92, "lower_mark_eV": -8.0, "upper_mark_eV": -2.7}, "In 5p": {"electrons_per_atom": 2.5, "centre_eV": -2.47, "lower_mark_eV": -5.8, "upper_mark_eV": -0.5}}, "states_at_the_fermi_level_per_eV_per_atom": 0.87, "mean_states_per_eV_per_atom_in_ranges_from_the_fermi_level": {"−1.5 to 0 eV": 1.3, "−0.3 to 0 eV": 1.12, "0 to 0.3 eV": 0.83, "0 to 1.5 eV": 0.79}, "shares_at_the_fermi_level_percent": {"Ti 3d": 60, "Nb 4d": 20, "In 5p": 11, "the rest": 8}, "states_at_the_fermi_level_per_eV_per_atom_of_its_element": {"Ti 3d": 1.04, "Nb 4d": 0.7, "In 5s": 0.015, "In 5p": 0.39}}, "ground_state": {"method": "r²SCAN", "program": "our DFT code", "energy_above_hull_meV_per_atom": 0, "magnetic_order": "antiferromagnetic", "kind_of_order_is_decided_in_this_method": false}, "notes_on_the_results": {"notes": ["Within 1.5 eV of the Fermi level the density of states, per eV and atom and averaged over about 0.1 eV, is highest (1.74) at the upper end of that range. Within 1.5 eV of the Fermi level it is lowest (0.45) at +0.65 eV.", "The remaining notes are on the crystal's structure and ground state.", "The magnetic order is undecided, since the lowest states are too close to rank with confidence. DFT often gives a metal weak moments that the real one lacks, so this one's may not be real."]}, "run_times": {"this_property": ["Our DFT code, r²SCAN single point with density of states (8 atoms, 384 k-points, 1,960-point k-mesh for the density of states, spin-polarised): 22 s on 16 vCPUs (AMD EPYC)."]}}